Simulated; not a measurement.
{"step": "AlH2* → AlH* + H*", "face": "Ru(0001)", "about": "Part of a network of reactions for the thermal atomic layer deposition of Ru on itself. The slab was cut from the crystal at rev-vdW-DF2's lattice (a = 2.711, c = 4.276 Å), and is 6.4 Å thick, with its lowest 50% of atoms held. In rev-vdW-DF2's tests of this slab with Cl, CO and an adatom, a finer k-mesh than the energies' moved an energy of adsorption by up to 0.01 eV (0.5%), a wider cell (where the site was the same) by 0.01 eV (0.6%), and more held layers by 0.07 eV (3.3%), where the percentages are of those energies' mean size.", "method": "Plane-wave PAW DFT in our DFT code. rev-vdW-DF2 made the structures and vibrations, from starts that learned potentials proposed, and r²SCAN+rVV10, optB88-vdW and RPBE are single points on those structures. optB88-vdW is close kin to rev-vdW-DF2, so their agreement shows little, and RPBE has no dispersion, so it binds large fragments too weakly. A star marks what is adsorbed. Each fragment is alone in its cell on a clean face, where a film that grows is crowded and rough. Energies are electronic, with no zero-point energy unless they say so. The slab is Ru64, with its lowest 32 atoms held, in a cell of 1.02 nm² by 22.5 Å, with a dipole correction. Its k-mesh is 2×2 shifted for structures and 3×3 shifted for energies, which are extrapolated from a Gaussian smearing of 0.2 eV. Each energy had a search for lower electronic states. rev-vdW-DF2's also tested for a magnet, and the other methods have spin only where it found one. Wavenumbers are with the slab held still, so by the reduced mass the stretch of a bond to one of its atoms is too low, by up to about half where that atom is much the lighter. Reactants and products are each at their lowest found, and apart, from runs that aren't among those timed here. Atoms count as bonded within 1.22 times the sum of their covalent radii plus 0.1 Å, and hollows of different stacking aren't told apart.", "search": "The learned potential PET-MAD began 18 scans and 40 guesses with the bonds half made, and refined the lowest, which it also tried at 24 other places. Another learned potential climbed from 32 copies of the lowest tops. DFT tried 3 of the lowest paths, and a lower one may exist. Moves between sites and conformers are taken to be faster than the step. One calculator jumped between all these structures, which is the likely cause of any warning on its trajectory's energy.", "known_errors": ["Against 15 barriers of small molecules on Ru, Rh, Ir and NiAl, derived from measurements (three are those of functionals that match molecular beams, one of them RPBE), the mean absolute error was 0.41 eV (46% of the mean size) in rev-vdW-DF2, 0.50 (55%) in r²SCAN+rVV10, 0.35 (39%) in optB88-vdW and 0.16 (18%) in RPBE. On average rev-vdW-DF2 put the 7 from the gas 0.56 eV (77%) too low, the 5 splittings on the surface 0.29 eV (31%) too low and the 3 recombinations 0.28 eV (22%) too high. In rev-vdW-DF2, 29 differences between them of over 0.2 eV (0.87 on average) were 58% off, and 86% had the right sign. So rev-vdW-DF2 missed our pass mark (0.2 eV and 25%, with differences under 50% off and 85% right in sign). RPBE met it. Trends between faces are barely tested. No measured case had a halogen, a precursor or a large ligand, or was on Mo or a silicide.", "In all 26 whole reactions that were checked against tabulated enthalpies (of metal halides, carbonyls and RuO₄), all four methods put the way from the gaseous precursor to the film too far uphill, by a mean 1.6 to 1.9 eV a molecule (47% to 57% of the mean size). Their spread doesn't show this error, and how it's shared among the steps is unknown.", "A random 162 steps were searched again on PET-MAD alone, about three times as hard and from another seed. In rev-vdW-DF2 its top was over 0.1 eV lower (about 14% of a typical barrier) in 24, and that much higher in 11. Only 10 of the lower ones were converged saddles that lead to the products, and those were at most 0.5 eV lower.", "As a test of the program alone, VASP made r²SCAN+rVV10 single points on the same structures for 1099 steps of smaller fragments without spin. Its barriers differed from our DFT code's by a mean 0.004 eV (0.6% of their mean size), and by at most 0.03."], "outcome": "The top is a saddle that was converged on DFT's forces, with a negative curvature along its mode. DFT relaxations from its two sides gave the structures before and after it. Those could stop at 0.05 eV/Å, so either may be a shelf and no true minimum.", "top_above_the_reactants_eV": {"rev-vdW-DF2": 0.06, "r²SCAN+rVV10": 0.08, "optB88-vdW": 0.07, "RPBE": 0.07, "range": "0.02 eV, of values near zero (0.02 eV without RPBE)"}, "reaction_energy_eV": {"rev-vdW-DF2": -0.13, "r²SCAN+rVV10": -0.15, "optB88-vdW": -0.05, "RPBE": 0.04, "range": "0.19 eV, of values near zero (0.10 eV without RPBE)", "signs": "differ, but only by RPBE's"}, "rates": {"about": "By transition-state theory, at kT/h over the highest in free energy of the top and the two sides, with no tunnelling, diffusion or count of equivalent paths. Where two fragments meet, a constant is per site, and is to be multiplied by both coverages. The adsorbate's atoms vibrate harmonically on a rigid slab, with imaginary modes and those under 50 cm⁻¹ raised to that, which understates the entropy of what is loosely bound.", "°C": [200, 300, 400], "forward": {"rev-vdW-DF2_zero_point_change_to_the_top_eV": -0.06, "rev-vdW-DF2_prefactor_over_the_top_at_300_°C_per_s": "1.8e+13", "log10_rate_constant_per_s": {"rev-vdW-DF2": [13.0, 13.1, 13.1], "r²SCAN+rVV10": [13.0, 13.1, 13.1], "optB88-vdW": [13.0, 13.1, 13.1], "RPBE": [12.4, 12.4, 12.5], "range": [0.6, 0.7, 0.6], "range_without_RPBE": [0.0, 0.0, 0.0]}}, "backward": {"rev-vdW-DF2_zero_point_change_to_the_top_eV": -0.05, "rev-vdW-DF2_prefactor_over_the_top_at_300_°C_per_s": "4.5e+13", "log10_rate_constant_per_s": {"rev-vdW-DF2": [11.8, 12.2, 12.5], "r²SCAN+rVV10": [11.6, 12.0, 12.3], "optB88-vdW": [12.7, 13.0, 13.1], "RPBE": [13.0, 13.1, 13.1], "range": [1.4, 1.1, 0.8], "range_without_RPBE": [1.1, 1.0, 0.8]}}}, "in_rev-vdW-DF2": {"apart": {"AlH2*": "Al to 3 Ru; H to 1 Ru", "AlH*": "Al to 3 Ru; H to 1 Ru", "H*": "H to 3 Ru"}, "along_the_path": {"before": {"eV_against_the_top_on_the_structures_mesh": -0.06, "parting_Al1–H2_Å": 1.95, "bonded": "Al to 3 Ru; H to 1 Ru"}, "top": {"eV_against_the_top_on_the_structures_mesh": 0.0, "parting_Al1–H2_Å": 2.44, "bonded": "Al to 3 Ru; H to 1 Ru"}, "after": {"eV_against_the_top_on_the_structures_mesh": -0.11, "parting_Al1–H2_Å": 3.25, "bonded": "Al to 3 Ru; H to 3 Ru"}}, "at_the_top": {"bonds_to_the_slab_Å": {"Al1–Ru(s)": [2.48, 2.59, 2.6], "H2–Ru(s)": [1.68]}, "own_bonds_Å": {"Al1–H3": 1.59}, "bader_charge_e": 0.86, "bader_charges_e": {"Al1": 1.76, "H2": -0.21, "H3": -0.68}, "work_function_eV": {"clean": 5.3, "with_it": 5.29}, "d_band_centre_of_the_bonded_atoms_when_clean_eV": -1.46, "largest_move_of_a_slab_atom_Å": 0.09, "wavenumbers_cm-1": "443i 96 146 188 315 396 440 1714 1872", "structure_Å": "Al1 0.00 0.00 2.00; H2 -0.06 2.38 1.48; H3 -0.01 0.00 3.59; Ru(s) -1.41 -0.93 0.02; Ru(s) 1.38 -0.94 0.02; Ru(s) -0.02 1.51 0.04"}}, "run_times": ["a search for a fragment's poses with the learned potential PET-MAD (67 atoms): 94 s on 16 vCPUs (AMD EPYC).", "a search for a step's saddles with the learned potential PET-MAD (67 atoms): 270 s on 16 vCPUs (Intel Xeon).", "rev-vdW-DF2 search for a saddle and its ends in our DFT code, with the learned potential PET-MAD choosing the steps (67 atoms): 321 s on 16 vCPUs (AMD EPYC).", "rev-vdW-DF2 relaxation of a slab in our DFT code (64 atoms): 29 s on 16 vCPUs (AMD EPYC).", "rev-vdW-DF2 single point on a slab in our DFT code, with a search for lower electronic states, 3 runs (64 to 67 atoms): 16 to 310 s each on 16 vCPUs (AMD EPYC).", "r²SCAN+rVV10 single point on a slab in our DFT code, with a search for lower electronic states, 2 runs (64 to 67 atoms): 110 to 130 s each on 16 vCPUs (AMD EPYC).", "optB88-vdW single point on a slab in our DFT code, with a search for lower electronic states, 2 runs (64 to 67 atoms): 32 to 46 s each on 16 vCPUs (AMD EPYC).", "RPBE single point on a slab in our DFT code, with a search for lower electronic states, 2 runs (64 to 67 atoms): 24 to 31 s each on 16 vCPUs (AMD EPYC).", "searches for saddles and their ends with a learned potential, and not DFT (67 atoms): 17 s on one shared H100.", "rev-vdW-DF2 force constants of an adsorbate by finite differences in our DFT code (67 atoms): 536 s on 16 vCPUs (Intel Xeon)."]}